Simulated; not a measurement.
{"formula": "C13H17NO3", "space_group": "Cc", "property": "Bader charges", "method": {"name": "r²SCAN+rVV10, with Bader's analysis of the density", "program": "our DFT code", "known_error": "In our tests on over 100 crystals, our DFT code's and VASP's mean charges of an element differed by 0.01 e in the median, and by about 0.3 e at most, in perchlorates, where our DFT code's match a calculation with all the electrons."}, "notes": ["Sites are numbered by element in the order of the structure's list, and are given only where an element's atoms differ by 0.05 e or more.", "A Bader charge is not an oxidation state: in a salt it's usually smaller, and in an alloy it also counts how the atoms share the space.", "Our own script averages the atoms' charges, and gives any maximum of the density on a bond between two like atoms of a non-metal or metalloid to those atoms.", "The remaining notes are on the crystal's structure and ground state.", "In a crystal of molecules, the gap in r²SCAN+rVV10 was typically 35 to 45% narrower than by G₀W₀ in our tests."], "caution": "The crystal's structure or ground state is in some doubt; see the notes after the results.", "values": {"mean_charges_e": {"C": 0.23, "H": 0.11, "O": -1.21, "N": -1.32}, "charges_of_unlike_sites_e": {"C1": 1.49, "C2": -0.06, "C3": 0.56, "C4": -0.03, "C5": -0.05, "C6": -0.04, "C7": -0.05, "C8": -0.04, "C9": -0.07, "C10": -0.07, "C11": 1.02, "C12": -0.04, "C13": 0.38, "H1": 0.07, "H2": 0.61, "H3": 0.06, "H4": 0.03, "H5": 0.07, "H6": 0.04, "H7": 0.06, "H8": 0.04, "H9": 0.04, "H10": 0.06, "H11": 0.09, "H12": 0.08, "H13": 0.04, "H14": 0.06, "H15": 0.04, "H16": 0.06, "H17": 0.52, "O1": -1.16, "O2": -1.22, "O3": -1.26}, "mean_basin_volumes_Å3": {"C": 9.3, "H": 6.1, "O": 17.1, "N": 12.7}}, "structure": {"cell": {"a": 14.759, "b": 9.381, "c": 9.51, "beta": 115.12}, "sites": [["C", "4a", 0, 0.0196, 0], ["C", "4a", 0.0191, 0.1677, 0.9604], ["C", "4a", 0.0972, 0.2745, 0.5415], ["C", "4a", 0.1651, 0.2457, 0.4631], ["C", "4a", 0.1868, 0.3533, 0.3806], ["C", "4a", 0.2035, 0.1094, 0.4652], ["C", "4a", 0.2439, 0.3244, 0.2994], ["C", "4a", 0.2594, 0.0802, 0.3823], ["C", "4a", 0.2795, 0.1872, 0.2986], ["C", "4a", 0.3168, 0.3134, 0.9494], ["C", "4a", 0.4172, 0.2412, 0.0138], ["C", "4a", 0.4448, 0.1795, 0.784], ["C", "4a", 0.4862, 0.2684, 0.933], ["H", "4a", 0.0178, 0.1752, 0.8453], ["H", "4a", 0.0546, 0.4324, 0.6247], ["H", "4a", 0.0919, 0.202, 0.0484], ["H", "4a", 0.1196, 0.2064, 0.645], ["H", "4a", 0.1579, 0.4596, 0.3799], ["H", "4a", 0.1902, 0.0257, 0.533], ["H", "4a", 0.2586, 0.4092, 0.2344], ["H", "4a", 0.263, 0.2477, 0.9708], ["H", "4a", 0.2882, -0.0262, 0.3842], ["H", "4a", 0.2889, 0.3387, 0.8262], ["H", "4a", 0.3248, 0.4143, 1.011], ["H", "4a", 0.324, 0.164, 0.2352], ["H", "4a", 0.3675, 0.2081, 0.7096], ["H", "4a", 0.4488, 0.0661, 0.8111], ["H", "4a", 0.4895, 0.199, 0.7192], ["H", "4a", 0.4632, 0.2604, 0.4673], ["H", "4a", 0.4904, 0.4428, 0.7925], ["O", "4a", 0.104, 0.4202, 0.583], ["O", "4a", 0.4399, 0.1546, 0.1192], ["O", "4a", 0.5005, 0.4895, 0.1274], ["N", "4a", 0.4832, 0.418, 0.8922]], "relaxed_in": "r²SCAN+rVV10", "starting_structure": "a measured one from the Crystallography Open Database"}, "ground_state": {"method": "r²SCAN+rVV10", "program": "our DFT code", "energy_above_hull_meV_per_atom": 148, "magnetic_order": "none"}, "notes_on_the_results": {"notes": ["The basins leave out 3% of the cell, where the density is under 0.001 electrons per bohr³.", "The remaining notes are on the crystal's structure and ground state.", "The crystal's relaxation moved far from the starting structure.", "Its volume ends 10% smaller than in the measured structure from which it began. The calculation leaves out thermal and zero-point expansion."]}, "run_times": {"this_property": ["Our DFT code, r²SCAN+rVV10 single point with Bader charges (68 atoms, 60 k-points): 19 s on 16 vCPUs (AMD EPYC)."]}}